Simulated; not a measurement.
{"title": "HF splitting its H–F bond over Al and NH, with NH₃ as the proton's relay, on AlN(10-10), with one NH₂ on each top Al and one H on each top N", "sort": "an etchant's dissociation", "process": "chemical etching, by neutral molecules or atoms in a vacuum, with no ions, light or solvent", "equation": "*Al + *NH + HF(g) + NH₃(g) → *Al–F + *NH–H + NH₃(g)", "notation": "A star marks an atom that is bound to the rest of the solid, a dot a dangling bond, and (g) one molecule or atom in the gas.", "surface": "AlN(10-10), with one NH₂ on each top Al and one H on each top N.", "molecules": ["HF, hydrogen fluoride", "NH₃, ammonia"], "series": [{"series": "A molecule parts over two of the surface's atoms (the etchant: HF; the surface: AlN(10-10), with one NH₂ on each top Al and one H on each top N; the atoms to which its halves are drawn: Al and NH)", "what_changes": "the proton's relay", "here": "NH₃"}, {"series": "A molecule parts over two of the surface's atoms (the etchant: HF; the proton's relay: NH₃; the atoms to which its halves are drawn: a cation and NH)", "what_changes": "the surface and its site", "here": "AlN(10-10), with one NH₂ on each top Al and one H on each top N; Al and NH"}], "method": {"slab": "The slab was cut from the bulk crystal, with 4 bilayers and the same ending on its back. That and the lowest 2 bilayers are held. The best arrangements from annealing with the learned potential PET-MAD-S were at most 0.01 eV lower in DFT. For this record DFT relaxed all but the 72 held atoms of the slab's 144 (Al₄₈N₆₀H₃₆), in a periodic cell of 10.56 by 9.95 Å at 118° (0.93 nm²) that is 30 Å high. The cell's sides and the held atoms' places were set beforehand, with our DFT code, another plane-wave PAW code.", "dft": "Plane-wave PAW DFT in VASP 6.6.1, with a cutoff of 500 eV, the Γ point alone, Gaussian smearing of 0.01 eV and a dipole correction. Each gas is one molecule in a box, at the same cutoff. The PAW datasets are VASP's Al, F_GW_new, H_GW and N_GW_new, whose projectors are applied in real space on slabs. Structures were converged on r²SCAN+rVV10's own forces, to 0.03 eV/Å unless a doubt says otherwise, by our optimiser, in which a learned potential only chooses the next point. Each energy is then a single point from a fresh start, with its total moment held at a whole number. Where a closed shell on a slab had orbitals that polarise easily, or a narrow gap, a start with opposed moments was tried too, and a triplet if that won, if the gap was narrow or, in r²SCAN+rVV10, if one atom had filled and empty levels close together. A molecule with a small gap was tried at other total moments. Other methods began from r²SCAN+rVV10's moments, and on a slab kept an open shell's total. The lowest state is given, and that search can miss a lower one. The values in HSE06-D3(BJ), rev-vdW-DF2 and RPBE are such single points on r²SCAN+rVV10's structures, and not those methods' own minima or saddles. RPBE has no dispersion term, so can put a state that dispersion binds, as it does a large adsorbed molecule, far too high. Short launches in RPBE start each run, seed its spins, and print the charges of r²SCAN+rVV10's orbitals, which they then hold still. Their energies and forces, of which VASP can warn, aren't used. HSE06's exact exchange is on VASP's coarser grid (PRECFOCK = Fast), which by an estimate puts about 1% of such cases off by 0.02 to 0.05 eV, or over 10% of a small value.", "search": "Paths were searched with the potential PET-MAD (PET-MAD-S 1.6, learned from r²SCAN without spin), with D3(BJ) added. From 6 choices of reacting atoms it relaxed 208 poses with the bonds half made, tried to climb from 16 of them to saddles, and drove the bonds from 42 other starts, and found 3 paths, repeats included. The choices were of these sorts: over two bonded atoms; over two atoms that aren't bonded. 4 of the lowest paths were then tried in DFT. The record gives one that runs downhill from the gas if there is one, and otherwise the lowest, preferring those without side reactions. Each saddle has a negative curvature in DFT, and was followed down on both sides. A lower path, or another reaction altogether, may exist. Any barrier between the gas and the path's start wasn't searched for in DFT. Beside those counts, a second search from 32 new starts, with another learned potential, offered DFT one further path. The lowest product was also sought by a second search, from new starts.", "zero_point_terms": "They are harmonic, from the vibrations of 19 atoms at and around the reacting bonds, with all the others held. DFT's are from central differences of 0.03 Å, which soften the turning of an X–H, so that a free H₂'s or HF's reads up to about 200i cm⁻¹. "}, "known_errors": ["This sort of step hasn't been checked against measurements. Where 17 saddles from the same search were set against experiments, mostly for small molecules on silicon and metals, r²SCAN+rVV10's energy from the gas was off by 0.38 eV on average (70% of their mean size), and too low in 16. These checks, and any counts of repeated searches, are from calculations in our DFT code, another code. The quickest 26 of 28 steps that were searched afresh in both codes had the same sort of outcome, though in one a search found only a part of the path. Their r²SCAN+rVV10 barriers and other energies differed by a mean 0.018 eV (under 2%), and by at most 0.05 eV but for two reaction energies (0.13 and 0.28 eV), whose searches probably found different products. The other 2 weren't compared.", "In a random 44 steps with a whole barrier, a harder search from another seed moved that by a mean 0.04 eV (3%), and lowered no highest saddle by over 0.05 eV, but in two it found only a barrier 0.3 or 0.5 eV (5 or 48%) higher. Of eight with a partial or stray path, it lowered one by 1.05 eV (75% of those barriers' mean). Of 11 with no barrier, it gave a saddle in one. ", "Energies are electronic ones, extrapolated to no smearing, with no zero-point, thermal or entropy terms and no spin–orbit coupling. They hold for this slab and coverage, and the slab's size wasn't varied for this case."], "doubts": ["Some of these results are doubtful; see the notes after them."], "reacting_bonds": {"mechanism_searched": "The molecule's F goes to Al. Its H goes to NH. The proton goes by way of NH₃, which takes it and gives up one of its own.", "site_and_mechanism": "over two atoms that aren't bonded", "bonds_to_form": ["Al85–F145", "N147–H146", "N93–H148"], "bonds_to_break": ["F145–H146", "N147–H148"]}, "outcome": "Two saddles were found on the path. The step's largest rise is from intermediate 1 to the products apart.", "values": [{"quantity": "barrier, for a later part of the step, with further reactions", "definition": "The energy of saddle 2 less that of intermediate 1. It's the path's largest rise from a minimum to a later saddle. It isn't that of the equation as written, since other bonds have changed too (in saddle 2, N93–H117 parted or parting).", "eV": {"r²SCAN+rVV10": 0.48, "HSE06-D3(BJ)": 0.54, "rev-vdW-DF2": 0.5, "RPBE": 0.67}}, {"quantity": "saddle's energy from the gas, for a later part of the step, with further reactions", "definition": "The energy of saddle 1 less that of the reactants apart. It's negative where the saddle lies below the gas's level. It isn't that of the equation as written, since other bonds have changed too (in saddle 1, N93–H117 parted or parting).", "eV": {"r²SCAN+rVV10": -1.06, "HSE06-D3(BJ)": -0.93, "rev-vdW-DF2": -1.0, "RPBE": -0.07}}, {"quantity": "reverse barrier, for a part of the step, with further reactions", "definition": "The energy of saddle 1 less that of intermediate 1. It's the largest such rise on the way back from the path's end. It isn't that of the equation as written, since other bonds have changed too (in saddle 1, N93–H117 parted or parting).", "eV": {"r²SCAN+rVV10": 0.59, "HSE06-D3(BJ)": 0.61, "rev-vdW-DF2": 0.54, "RPBE": 0.72}}, {"quantity": "largest rise, with further reactions", "definition": "Each method's own largest rise from one state to a later one, between the reactants and the products, among the states that it calculated. In r²SCAN+rVV10 it's from intermediate 1 to the products apart. It isn't that of the equation as written, since other bonds have changed too (in the surface after the step, N93–H117 parted).", "eV": {"r²SCAN+rVV10": 0.85, "HSE06-D3(BJ)": 0.95, "rev-vdW-DF2": 0.89, "RPBE": 0.67}}, {"quantity": "adsorption energy", "definition": "The energy of the adsorbed complex less that of the reactants apart. It's negative where the gas binds, before it reacts. Only places near the reacting sites were searched.", "eV": {"r²SCAN+rVV10": -1.23, "HSE06-D3(BJ)": -1.1, "rev-vdW-DF2": -1.1, "RPBE": -0.37}}, {"quantity": "reaction energy, with further reactions", "definition": "The energy of the products apart less that of the reactants apart. It's negative where the step releases energy. The surface after was relaxed from this path's end, and may not be in its lowest form. It isn't that of the equation as written, since other bonds have changed too (in the surface after the step, N93–H117 parted).", "eV": {"r²SCAN+rVV10": -0.79, "HSE06-D3(BJ)": -0.59, "rev-vdW-DF2": -0.65, "RPBE": -0.13}}, {"quantity": "reaction energy before anything leaves, with further reactions", "definition": "The energy of the path's end less that of the reactants apart. It isn't that of the equation as written, since other bonds have changed too (in the path's end, N93–H117 parted).", "eV": {"r²SCAN+rVV10": -1.49, "HSE06-D3(BJ)": -1.26, "rev-vdW-DF2": -1.28, "RPBE": -0.34}}, {"quantity": "desorption energy of what leaves, with further reactions", "definition": "The energy of the products apart less that of the path's end. It includes the surface's relaxation afterwards, and no barrier to it was searched for. It isn't that of the equation as written, since other bonds have changed too (in the surface after the step, N93–H117 parted; in the path's end, N93–H117 parted).", "eV": {"r²SCAN+rVV10": 0.7, "HSE06-D3(BJ)": 0.67, "rev-vdW-DF2": 0.63, "RPBE": 0.22}}], "notes": ["Where two minima follow each other on the path, the saddle between them wasn't located. They can differ in conformation or in bonding.", "No rate is given, since the barrier or the vibrations that were calculated don't support one."], "states": {"about": "All of these are r²SCAN+rVV10's, unless a key names another method. An atom's number is its place in the cell, and a bonded neighbour is any atom within about 1.3 times the sum of the covalent radii, which at a saddle can be a mere contact. Energies count from the surface before the step, with any arriving gas far away. An imaginary wavenumber is from DFT's curvature along a direction that the optimiser's model gave, so its size is roughly a lower limit. Stiff vibrations are the harmonic ones above 1300 cm⁻¹, of the atoms around the reacting bonds alone. A slab's gap and edges are those of the whole thin slab at its k-points, surface states and underside included, so they aren't the material's own. Where a molecule has no bound empty level, its LUMO is a state of its box. The dipole is the whole cell's, and is positive where its positive end is on top. Bader's charges are from VASP's smooth valence density, in basins that critic2 found, and in tests lay up to 0.23 e from those of our DFT code (about 6% of Si's, and 10% of H's). ", "in_order": [{"state": "the surface before the step", "is": "a minimum", "stiff_vibrations_per_cm": [1569, 3298, 3301, 3454, 3557], "bonded_neighbours_Å": {"Al85": "N97 1.83, N81 1.89, N91 1.90, N79 1.90", "N93": "H117 1.03, Al76 1.88, Al78 1.88, Al87 1.90"}, "bader_charges_e": {"Al85": 2.42, "N93": -2.08}, "gap_eV": {"r²SCAN+rVV10": 4.14, "HSE06-D3(BJ)": 4.92}, "band_edges_from_the_vacuum_eV": {"r²SCAN+rVV10": {"highest_filled": -5.28, "lowest_empty": -1.13}, "HSE06-D3(BJ)": {"highest_filled": -5.92, "lowest_empty": -1.0}}, "dipole_e_Å": 0.0}, {"state": "the first arriving gas", "is": "a molecule of HF", "lengths_Å": {"F145–H146": 0.92}, "stiff_vibrations_per_cm": [4055], "bonded_neighbours_Å": {"F145": "H146 0.92", "H146": "F145 0.92"}, "bader_charges_e": {"F145": -0.77, "H146": 0.77}, "homo_lumo_gap_eV": {"r²SCAN+rVV10": 9.72, "HSE06-D3(BJ)": 10.73}}, {"state": "the second arriving gas", "is": "a molecule of NH₃", "lengths_Å": {"N147–H148": 1.01}, "stiff_vibrations_per_cm": [1663, 1665, 3449, 3570, 3574], "bonded_neighbours_Å": {"N147": "H149 1.01, H148 1.01, H150 1.01", "H148": "N147 1.01"}, "bader_charges_e": {"N147": -1.23, "H148": 0.41}, "homo_lumo_gap_eV": {"r²SCAN+rVV10": 6.21, "HSE06-D3(BJ)": 6.75}}, {"state": "the adsorbed complex", "is": "a minimum off the path, the lowest that was found with the gas whole, which may lie at another site", "energy_eV": -1.23, "lengths_Å": {"N147–H146": 1.42, "F145–H146": 1.05, "N147–H148": 1.03, "H150–N100": 2.08, "F145–H105": 2.19}, "bonded_neighbours_Å": {"N100": "H101 1.02, H102 1.02, Al86 1.85", "H105": "N103 1.02", "F145": "H146 1.05", "H146": "F145 1.05", "N147": "H149 1.01, H148 1.03, H150 1.03", "H148": "N147 1.03", "H150": "N147 1.03"}, "bader_charges_e": {"N100": -1.6, "H105": 0.44, "F145": -0.82, "H146": 0.69, "N147": -1.32, "H148": 0.47, "H150": 0.48, "sum over the atoms from the gas": -0.06}, "gap_eV": {"r²SCAN+rVV10": 4.08, "HSE06-D3(BJ)": 4.83}, "dipole_e_Å": 0.06}, {"state": "the path's start", "is": "a minimum", "energy_eV": -1.08, "lengths_Å": {"Al85–F145": 3.57, "N147–H146": 1.06, "N93–H148": 1.72, "F145–H146": 1.56, "N147–H148": 1.09}, "other_bonds_since_the_reactants": "N100–H107 and N106–H117 formed, and N93–H117 and N106–H107 parted"}, {"state": "saddle 1", "is": "a saddle", "energy_eV": -1.06, "lengths_Å": {"Al85–F145": 3.52, "N147–H146": 1.04, "N93–H148": 1.44, "F145–H146": 1.71, "N147–H148": 1.22}, "angles_deg": {"H146–F145–Al85": 77, "F145–H146–N147": 162, "H148–N147–H146": 114, "N147–H148–N93": 177}, "imaginary_wavenumber_per_cm": 554, "bonded_neighbours_Å": {"Al85": "N97 1.84, N81 1.88, N79 1.90, N91 1.90", "N93": "Al76 1.84, Al78 1.85, Al87 1.86", "F145": "none", "H146": "N147 1.04", "N147": "H150 1.01, H149 1.03, H146 1.04, H148 1.22", "H148": "N147 1.22"}, "bader_charges_e": {"Al85": 2.41, "N93": -2.25, "F145": -0.82, "H146": 0.56, "N147": -1.35, "H148": 0.52}, "gap_eV": {"r²SCAN+rVV10": 3.98, "HSE06-D3(BJ)": 4.68}, "dipole_e_Å": 0.13, "other_bonds_since_the_reactants": "N100–H107 and N106–H117 formed, and N93–H117 and N106–H107 parted"}, {"state": "intermediate 1", "is": "a minimum", "energy_eV": -1.64, "lengths_Å": {"Al85–F145": 3.5, "N147–H146": 1.03, "N93–H148": 1.03, "F145–H146": 1.87, "N147–H148": 2.75}, "bonded_neighbours_Å": {"Al85": "N97 1.83, N81 1.89, N91 1.90, N79 1.90", "N93": "H148 1.03, Al76 1.88, Al78 1.88, Al87 1.91", "F145": "none", "H146": "N147 1.03", "N147": "H150 1.02, H149 1.02, H146 1.03", "H148": "N93 1.03"}, "bader_charges_e": {"Al85": 2.41, "N93": -2.07, "F145": -0.83, "H146": 0.5, "N147": -1.29, "H148": 0.44}, "gap_eV": {"r²SCAN+rVV10": 4.04, "HSE06-D3(BJ)": 4.8}, "dipole_e_Å": -0.06, "other_bonds_since_the_reactants": "N100–H107 and N106–H117 formed, and N93–H117 and N106–H107 parted"}, {"state": "intermediate 2", "is": "a minimum", "energy_eV": -1.47, "lengths_Å": {"Al85–F145": 3.54, "N147–H146": 1.04, "N93–H148": 1.03, "F145–H146": 1.76, "N147–H148": 3.24}, "other_bonds_since_the_reactants": "N100–H107 and N106–H117 formed, and N93–H117 and N106–H107 parted"}, {"state": "saddle 2", "is": "a saddle", "energy_eV": -1.17, "lengths_Å": {"Al85–F145": 2.55, "N147–H146": 1.04, "N93–H148": 1.02, "F145–H146": 1.76, "N147–H148": 3.38}, "angles_deg": {"H146–F145–Al85": 96, "F145–H146–N147": 159, "H148–N147–H146": 117, "N147–H148–N93": 127}, "bonded_neighbours_Å": {"Al85": "N97 1.83, N79 1.90, N91 1.91, N81 1.95", "N93": "H148 1.02, Al76 1.88, Al78 1.89, Al87 1.91", "F145": "none", "H146": "N147 1.04", "N147": "H149 1.01, H150 1.02, H146 1.04", "H148": "N93 1.02"}, "bader_charges_e": {"Al85": 2.43, "N93": -2.06, "F145": -0.86, "H146": 0.53, "N147": -1.34, "H148": 0.42}, "gap_eV": {"r²SCAN+rVV10": 3.87, "HSE06-D3(BJ)": 4.52}, "dipole_e_Å": 0.25, "other_bonds_since_the_reactants": "N100–H107 and N106–H117 formed, and N93–H117 and N106–H107 parted"}, {"state": "the path's end", "is": "a minimum", "energy_eV": -1.49, "lengths_Å": {"Al85–F145": 1.97, "N147–H146": 1.02, "N93–H148": 1.02, "F145–H146": 2.53, "N147–H148": 3.6}, "bonded_neighbours_Å": {"Al85": "N97 1.86, N79 1.92, N91 1.94, N81 2.02, F145 1.97", "N93": "H148 1.02, Al76 1.88, Al78 1.89, Al87 1.91", "F145": "Al90 1.95, Al85 1.97", "H146": "N147 1.02", "N147": "H149 1.02, H146 1.02, H150 1.03", "H148": "N93 1.02"}, "bader_charges_e": {"Al85": 2.45, "N93": -2.04, "F145": -0.91, "H146": 0.43, "N147": -1.3, "H148": 0.41}, "gap_eV": {"r²SCAN+rVV10": 3.53, "HSE06-D3(BJ)": 4.14}, "dipole_e_Å": 0.48, "other_bonds_since_the_reactants": "Al90–F145, N100–H107 and N106–H117 formed, and N93–H117 and N106–H107 parted"}, {"state": "the surface after the step", "is": "a minimum", "lengths_Å": {"Al85–F145": 1.94, "N93–H148": 1.02}, "stiff_vibrations_per_cm": [1562, 3393, 3440, 3478, 3504, 3600], "bonded_neighbours_Å": {"Al85": "N97 1.85, N79 1.92, N91 1.95, N81 2.03, F145 1.94", "N93": "H148 1.02, Al76 1.87, Al78 1.89, Al87 1.91", "F145": "Al85 1.94, Al90 1.95", "H148": "N93 1.02"}, "bader_charges_e": {"Al85": 2.45, "N93": -2.04, "F145": -0.91, "H148": 0.41}, "gap_eV": {"r²SCAN+rVV10": 3.57, "HSE06-D3(BJ)": 4.28}, "band_edges_from_the_vacuum_eV": {"r²SCAN+rVV10": {"highest_filled": -4.65, "lowest_empty": -1.07}, "HSE06-D3(BJ)": {"highest_filled": -5.31, "lowest_empty": -1.03}}, "dipole_e_Å": 0.32, "other_bonds_since_the_reactants": "Al90–F145, N100–H107 and N106–H117 formed, and N93–H117 and N106–H107 parted"}, {"state": "the leaving gas", "is": "a molecule of NH₃", "lengths_Å": {"N147–H146": 1.01}, "stiff_vibrations_per_cm": [1662, 1664, 3449, 3570, 3572], "bonded_neighbours_Å": {"H146": "N147 1.01", "N147": "H149 1.01, H146 1.01, H150 1.01"}, "bader_charges_e": {"H146": 0.41, "N147": -1.22}, "homo_lumo_gap_eV": {"r²SCAN+rVV10": 6.21, "HSE06-D3(BJ)": 6.75}}]}, "structures": {"about": "Positions in Å of the reacting groups and the atoms that hold them, with the vacuum along +z. The minima and saddles are r²SCAN+rVV10's. The slab is periodic in its plane, so two bonded atoms may be printed a cell apart.", "the path's start": "Al76 -1.91 10.25 16.62; Al78 0.73 11.67 16.63; N79 -3.24 6.06 16.60; N81 -0.49 7.53 16.60; Al85 -2.12 7.30 17.51; Al87 0.59 8.81 17.53; Al90 -4.86 5.82 17.53; N91 -3.04 8.96 17.42; N93 -0.31 10.42 17.48; N97 -1.78 6.79 19.24; F145 -3.58 9.16 20.17; H146 -2.12 9.73 20.20; N147 -1.24 10.31 20.12; H148 -0.81 10.27 19.12; H149 -1.48 11.32 20.20; H150 -0.55 10.04 20.81", "saddle 1": "Al76 -1.92 10.25 16.61; Al78 0.74 11.67 16.64; N79 -3.24 6.06 16.60; N81 -0.49 7.53 16.59; Al85 -2.12 7.30 17.51; Al87 0.60 8.79 17.53; Al90 -4.86 5.82 17.53; N91 -3.03 8.96 17.42; N93 -0.31 10.42 17.50; N97 -1.79 6.79 19.24; F145 -3.61 9.15 20.11; H146 -1.99 9.70 20.12; N147 -1.15 10.30 20.01; H148 -0.74 10.36 18.87; H149 -1.41 11.28 20.21; H150 -0.40 10.00 20.63", "saddle 2": "Al76 -1.94 10.26 16.57; Al78 0.79 11.74 16.57; N79 -3.24 6.07 16.64; N81 -0.51 7.54 16.62; Al85 -2.16 7.29 17.62; Al87 0.60 8.76 17.53; Al90 -4.86 5.84 17.62; N91 -3.01 8.99 17.39; N93 -0.28 10.44 17.43; N97 -1.52 6.64 19.21; F145 -4.03 7.57 19.34; H146 -3.14 8.68 20.38; N147 -2.58 9.50 20.66; H148 -0.43 10.77 18.38; H149 -2.69 9.63 21.66; H150 -1.62 9.24 20.51", "the path's end": "Al76 -1.94 10.26 16.56; Al78 0.78 11.77 16.57; N79 -3.23 6.04 16.62; N81 -0.54 7.54 16.64; Al85 -2.22 7.25 17.71; Al87 0.60 8.76 17.52; Al90 -4.80 5.89 17.73; N91 -3.01 9.00 17.41; N93 -0.28 10.45 17.42; N97 -1.36 6.75 19.27; F145 -3.78 7.07 18.90; H146 -3.55 8.62 20.88; N147 -2.75 9.21 20.65; H148 -0.42 10.75 18.38; H149 -2.36 9.55 21.52; H150 -2.07 8.54 20.25"}, "notes_on_the_results": {"doubts": ["At the path's start F145–H146 parted already. No saddle was located for that, and one may lie higher.", "By the path's start, N93–H117 and N106–H107 parted too. The equation doesn't show that, and the energies include it.", "By the surface after the step, N100–H107 formed too. The equation doesn't show that, and the energies include it.", "One of the potential's lowest adsorbed complexes reacted as DFT relaxed it, by this step or another, so there may be a way with no barrier."]}, "run_times": ["search for the step's paths with the learned potential PET-MAD and D3(BJ) (150 atoms): 15,905 s on 16 vCPUs (AMD EPYC).", "starts for a second search with the learned potential PET-MAD and D3(BJ) (150 atoms): 383 s on 8 vCPUs (AMD EPYC).", "searches for saddles and their ends with a learned potential, and not DFT (150 atoms): 353 s on one shared H100.", "single points on a second search's paths with the learned potential PET-MAD and D3(BJ) (150 atoms): 211 s on 4 vCPUs (AMD EPYC).", "r²SCAN+rVV10 relaxation in VASP, with the learned potential PET-MAD choosing the steps, 12 runs (144 to 150 atoms): 230 to 582 s each on 32 vCPUs (AMD EPYC, Intel Xeon).", "r²SCAN+rVV10 single point in VASP, after a rough start in RPBE, 18 runs (144 to 150 atoms): 208 to 341 s each on 32 vCPUs (AMD EPYC, Intel Xeon).", "r²SCAN+rVV10 relaxation of a molecule in VASP, with the learned potential PET-MAD choosing the steps, 4 runs (2 to 4 atoms): 81 to 127 s each on 8 vCPUs (AMD EPYC, Intel Xeon).", "r²SCAN+rVV10 single point of a molecule in VASP, after a rough start in RPBE, 4 runs (2 to 4 atoms): 68 to 102 s each on 8 vCPUs (AMD EPYC).", "r²SCAN+rVV10 search for saddles and their ends in VASP, with the learned potential PET-MAD choosing the steps (150 atoms): 3,940 s on 32 vCPUs (AMD EPYC).", "search for the lowest product with the learned potential PET-MAD and D3(BJ), 2 runs (146 to 150 atoms): 458 to 964 s each on 16 vCPUs (AMD EPYC, Intel Xeon).", "first guesses at the step's saddles with the learned potential PET-MAD and D3(BJ) (146 atoms): 470 s on 16 vCPUs (AMD EPYC).", "relaxations with a learned potential, and not DFT (146 atoms): 65 s on one shared H100.", "checks of the proposed structures with the learned potential PET-MAD and D3(BJ) (146 atoms): 29 s on 8 vCPUs (AMD EPYC).", "rev-vdW-DF2 single point of a molecule in VASP, after a rough start in RPBE, 3 runs (2 to 4 atoms): 29 to 34 s each on 8 vCPUs (AMD EPYC).", "RPBE single point of a molecule in VASP, after a rough start in RPBE, 3 runs (2 to 4 atoms): 20 to 21 s each on 8 vCPUs (AMD EPYC, Intel Xeon).", "HSE06-D3(BJ) single point of a molecule in VASP, after a rough start in RPBE, 3 runs (2 to 4 atoms): 26 to 30 s each on 8 vCPUs (AMD EPYC, Intel Xeon).", "rev-vdW-DF2 single point in VASP, after a rough start in RPBE, 7 runs (144 to 150 atoms): 118 to 214 s each on 16 vCPUs (AMD EPYC, Intel Xeon).", "RPBE single point in VASP, after a rough start in RPBE, 7 runs (144 to 150 atoms): 117 to 175 s each on 16 vCPUs (AMD EPYC, Intel Xeon).", "HSE06-D3(BJ) single point in VASP, after a rough start in RPBE, 7 runs (144 to 150 atoms): 260 to 492 s each on 32 vCPUs (AMD EPYC, Intel Xeon).", "r²SCAN+rVV10 force constants by finite differences in VASP, 7 runs (144 to 150 atoms): 5,032 to 7,029 s each on 32 vCPUs (AMD EPYC, Intel Xeon).", "r²SCAN+rVV10 force constants by finite differences in VASP, 3 runs (2 to 4 atoms): 263 to 558 s each on 8 vCPUs (AMD EPYC, Intel Xeon)."]}